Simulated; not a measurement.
{"formula": "Na3AsS3", "space_group": "P2_13", "property": "point defect", "of": {"defect": "N on S's site"}, "method": {"name": "HSE06 supercell at one k-point, with the atoms held where r²SCAN left them after a search in PBEsol, and corrected for its size", "program": "VASP 6.6.1, with our DFT code for the band gap and the permittivities, and pydefect 0.10.1 for the correction", "known_error": "Only two deep acceptors' levels were checked, which were 0.06 and 0.13 eV deeper than measured; it binds localised holes less deeply than our study in r²SCAN, by up to 2 eV in the widest gaps."}, "notes": ["Only the nearest neighbours are listed, so longer bonds may be left out.", "The remaining notes are on the crystal's structure and ground state.", "The gap in r²SCAN is typically 20 to 30% too narrow, by our tests."], "caution": "Some of these results are doubtful; see the notes after them.", "values": {"host_band_gap_eV": 3.43, "stable_charges": [2, 1, 0, -1], "transition_levels": [{"charges": "+2/+1", "above_valence_band_eV": 0.24, "below_conduction_band_eV": 3.2}, {"charges": "+1/0", "above_valence_band_eV": 1.02, "below_conduction_band_eV": 2.41}, {"charges": "0/-1", "above_valence_band_eV": 1.5, "below_conduction_band_eV": 1.93}]}, "structure": {"cell": {"a": 8.533}, "sites": [["Na", "4a", 0.0814, 0.0814, 0.0814], ["Na", "4a", 0.3115, 0.3115, 0.3115], ["Na", "4a", 0.8183, 0.8183, 0.8183], ["As", "4a", 0.5278, 0.5278, 0.5278], ["S", "12b", 0.0016, 0.2245, 0.3948]], "relaxed_in": "r²SCAN", "starting_structure": "a measured one from the Crystallography Open Database"}, "ground_state": {"method": "r²SCAN", "program": "our DFT code", "energy_above_hull_meV_per_atom": 0, "magnetic_order": "none"}, "notes_on_the_results": {"notes": ["Charges from +3 to −1 were calculated, in a supercell of 56 atoms whose images lie 12.1 Å apart. There, at one mean-value k-point, away from Γ, VASP relaxed 16 defect structures with PBEsol, and then, with r²SCAN, the best at each charge that the defect held. A relaxation stops, often at its first step in the second functional, once it is predicted to gain under 4 meV more in the first or 8 meV in the second, and that gain is counted. One that runs out of steps may have up to 50 meV left. The size correction (after Kumagai and Oba) uses a static permittivity of 9.9.", "VASP then ran HSE06 on five of the defect's structures and on the perfect cell, with the atoms held. Those are the states that were stable in r²SCAN or might become so, and the hybrid hasn't tested any other charge. The valence-band top is the perfect cell's highest level, moved by r²SCAN's step from its k-point to the true top, and the gap of 3.4 eV is HSE06's by our DFT code.", "As the Fermi level rises through the gap, the defect's charge goes from +2 to +1, then 0, then −1. (+2/+1) lies 0.24 eV above the valence-band top and 3.20 eV below the conduction-band bottom. (+1/0) lies 1.02 eV above the valence-band top and 2.41 eV below the conduction-band bottom. (0/−1) lies 1.50 eV above the valence-band top and 1.93 eV below the conduction-band bottom.", "Counting from the valence-band top, the study from r²SCAN's energies, in the same gap, has (+2/+1) at 0.25 eV; (+1/0) unsettled at 0.43 eV; (0/−1) at 1.83 eV. That study's energy at a charge of 0 isn't plain r²SCAN's, whose self-interaction tends to spread a carrier. The trapped hole's energy is taken from its orbital, as calculated in the same structure without that carrier.", "At a charge of −1, it has 1 As at 1.74 Å and 5 Na at 2.42 to 2.74 Å, where S had 1 As at 2.26 Å and 6 Na at 2.83 to 3.13 Å (of which 1 Na is now 3.42 Å away), and lies 0.3 Å off the site. At a charge of 0, with one unpaired electron and 55% of the atoms' spin on one N, it has 1 As at 1.74 Å and 5 Na at 2.50 to 2.79 Å, where S had 1 As at 2.26 Å and 6 Na at 2.83 to 3.13 Å (of which 1 Na is now 3.67 Å away), and lies 0.4 Å off the site. At a charge of +1, it has 1 S at 1.83 Å, 1 As at 1.85 Å and 3 Na at 2.35 to 2.68 Å, where S had 1 As at 2.26 Å and 6 Na at 2.83 to 3.13 Å (of which 3 Na are now 3.92 to 4.30 Å away), and lies 1.4 Å off the site. At a charge of +2, with one unpaired electron and 92% of the atoms' spin on one N and one S, it has 1 S at 1.68 Å, 1 As at 1.94 Å and 2 Na at 2.40 to 2.60 Å, where S had 1 As at 2.26 Å and 6 Na at 2.83 to 3.13 Å (of which 4 Na are now 3.30 to 4.50 Å away), and lies 1.7 Å off the site.", "With self-interaction taken out, the study in r²SCAN traps a hole 1.83 eV from the valence-band top, at a charge of 0. Methods can differ by half an eV or more on such a carrier, even on one structure.", "That near the valence-band top, and at so high a charge, (+2/+1) may not lie in the gap at all, given the error of the correction for the cell's size.", "In the study in r²SCAN, the last hole at a charge of +2 and +1 is bound hardly more deeply, if at all, than one that traps itself in the perfect crystal, which gains 0.67 eV with its self-interaction avoided. So it may belong or pass to the host, and those charges may not be stable. HSE06 often makes so wide a gap too narrow, by a few tenths of an eV or, in the widest, by over 2 eV, so levels may lie further from one edge or both than is given, and one just inside the true gap may be missed.", "The remaining notes are on the crystal's structure and ground state.", "Learned potentials relaxed some other structures of this formula and put them higher, and DFT didn't calculate them, so one may still be lower."]}, "run_times": {"this_property": ["Our DFT code, r²SCAN single point (28 atoms, 3×3×3 k-mesh): 9 s on 4 vCPUs (Intel Xeon 6975P-C).", "Our DFT code, HSE06 single point with band energies (28 atoms, 3×3×3 k-mesh, bands at 2 k-points): 3.1 min on 16 vCPUs (Intel Xeon).", "Our DFT code, r²SCAN single point with band energies (28 atoms, 32 k-points, bands at 4 k-points): 14 s on 4 vCPUs (AMD EPYC).", "Our DFT code, r²SCAN DFPT Γ-point phonons, permittivity and Born charges with their ground state (28 atoms, 32 k-points, further k-points of its own for the field's response): 88 s on 16 vCPUs (AMD EPYC).", "pydefect, finite-size charge corrections, 25 runs: 2 to 4 s each on 4 vCPUs, summing to 80 s.", "Its runs, timed or not, include those on the perfect crystal, and the semilocal search for the defect's structures."]}}